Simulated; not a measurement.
{"formula": "FeCuZn6", "space_group": "P4/mmm", "property": "orbital make-up of the electronic states", "method": {"name": "r²SCAN, with Löwdin's projections of the states", "program": "our DFT code", "known_error": "In our tests on 61 crystals, our DFT code and VASP agreed within 0.05 eV on a centre and 1 point on a share nine times in ten, but another choice of orbitals often changes a share by 10 to 60% of itself, and typically moves a centre by 0.1 eV, or by 0.3 for an early metal's d and 0.7 for a metal's p."}, "notes": ["Our DFT code projects the states on free atoms' orbitals, made orthogonal by Löwdin's method, and our own script averages over energy, so counts and shares are approximate.", "A shell's centre is the mean energy of the middle 80% of its filled states, over all its element's atoms, and its marks are the means around their 10% and 90% points. Its count includes its share of the bonds, so a formally empty shell has one too.", "In our tests against measurement (in arXiv:1505.05245 and arXiv:2007.11150), r²SCAN put the d states of Zn and Cd 1.6 to 3.2 eV too high.", "Energies are from the Fermi level, and states are counted down to −12 eV, or −17 for Zn 3d. A shell may have gaps between its marks, so its centre is a mean and needn't be a level. Weight in a distant band can pull a mark far out, and the centre too.", "Densities of states are of both spins, and are converged to about 5%, except beside narrow peaks and in dips. Those at the Fermi level are averaged over about 0.1 eV, so beside a steep edge they take in its tail.", "The remaining notes are on the crystal's structure and ground state.", "r²SCAN puts the magnetic metals Cr, Fe and Co too low in energy beside many of their compounds, so one that has been made can seem unstable, most of all where that element is among its competing phases.", "r²SCAN can give a metal moments that are too large, or that the real one lacks, and can choose the wrong order."], "caution": "Some of these results are doubtful; see the notes after them.", "structure": {"cell": {"a": 3.752, "c": 7.461}, "sites": [["Fe", "1a", 0, 0, 0], ["Cu", "1b", 0, 0, 0.5], ["Zn", "1c", 0.5, 0.5, 0], ["Zn", "1d", 0.5, 0.5, 0.5], ["Zn", "4i", 0, 0.5, 0.2506]], "relaxed_in": "r²SCAN", "starting_structure": "a calculated one from the Alexandria database"}, "values": {"filled_shells": {"Fe 3d": {"electrons_per_atom": 7.0, "centre_eV": -2.48, "lower_mark_eV": -4.2, "upper_mark_eV": -0.7}, "Cu 3d": {"electrons_per_atom": 9.8, "centre_eV": -3.57, "lower_mark_eV": -4.4, "upper_mark_eV": -2.8}, "Zn 3d": {"electrons_per_atom": 10.0, "centre_eV": -7.87, "lower_mark_eV": -8.5, "upper_mark_eV": -7.2}}, "states_at_the_fermi_level_per_eV_per_atom": 0.31, "mean_states_per_eV_per_atom_in_ranges_from_the_fermi_level": {"−1.5 to 0 eV": 0.41, "−0.3 to 0 eV": 0.32, "0 to 0.3 eV": 0.36, "0 to 1.5 eV": 0.31}, "shares_at_the_fermi_level_percent": {"Fe 3d": 33, "Cu 3d": 3, "Zn 3d": 2, "the rest": 61}, "states_at_the_fermi_level_per_eV_per_atom_of_its_element": {"Fe 3d": 0.84, "Cu 3d": 0.085, "Zn 3d": 0.008}}, "ground_state": {"method": "r²SCAN", "program": "our DFT code", "energy_above_hull_meV_per_atom": 32, "magnetic_order": "antiferromagnetic"}, "notes_on_the_results": {"notes": ["Within 1.5 eV of the Fermi level the density of states, per eV and atom and averaged over about 0.1 eV, is highest (0.64) at the upper end of that range. Within 1.5 eV of the Fermi level it is lowest (0.15) at +0.60 eV.", "The rest of the states lies in shells that aren't named, such as most elements' outer s, or in no orbital, as between the atoms. At the Fermi level it is so large that the named shells are a poor description. Most metals' empty p shells aren't projected on, so their neighbours' counts and shares take in part of that weight."]}, "run_times": {"this_property": ["Our DFT code, r²SCAN single point with density of states (16 atoms, 300 k-points, 1,620-point k-mesh for the density of states, spin-polarised): 54 s on 16 vCPUs (Intel Xeon)."]}}